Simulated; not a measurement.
{"formula": "ScAg", "space_group": "Pm-3m", "property": "relaxed structure and ground state", "method": {"name": "PBEsol", "program": "dft", "in_general": "The crystal is relaxed with density functional theory in a plane-wave PAW code, using PBEsol, a GGA functional, with spin. DFT starts from a learned potential's guess (PET-MAD or PET-OMat) where that lies near the starting structure, and from the starting structure too where the guess goes far. A few collinear magnetic orders are tried wherever a moment survives, and the relaxation keeps the starting symmetry unless such an order lowers it. All this is at 0 K, for perfectly ordered crystals, without zero-point energy, spin–orbit coupling, a Hubbard U or long-range dispersion forces."}, "values": {"volume_Å3_per_atom": 19.35, "density_g_per_cm3": 6.56, "formation_energy_eV_per_atom": -0.307, "band_gap_eV": 0.0, "magnetic_order": "none"}, "structure": {"cell": {"a": 3.383}, "sites": [["Sc", "1a", 0, 0, 0], ["Ag", "1b", 0.5, 0.5, 0.5]], "relaxed_in": "PBEsol", "starting_structure": "a measured one from the Crystallography Open Database", "before_relaxation": {"space_group": "Pm-3m", "cell": {"a": 3.412}, "sites": [["Sc", "1a", 0, 0, 0], ["Ag", "1b", 0.5, 0.5, 0.5]]}}, "measured": ["Measured at an unlisted temperature: a = 3.412 Å (Transactions of the Metallurgical Society of AIME 224, 1082, 1962; COD 1509537). The relaxed volume is 2.5% smaller."], "notes_on_the_results": {"notes": ["Relaxed ScAg: space group Pm-3m, 2 atoms in the primitive cell, 19.35 Å³ per atom, 6.56 g/cm³", "Neighbours: Sc has 8 Ag at 2.93 Å and 6 Sc at 3.38 Å. Ag has 8 Sc at 2.93 Å and 6 Ag at 3.38 Å.", "Formation energy: −0.307 eV per atom, from hcp Sc (space group P6_3/mmc) and fcc Ag (space group Fm-3m).", "Magnetism: no moments. No lower state came from starting with parallel or opposed spins.", "Band gap (PBEsol): none, so it is a metal. The density of states at the Fermi level, averaged over about 0.1 eV, is 0.76 per eV per atom."]}, "run_times": {"this_calculation": ["PBEsol single point, 13 runs: from 3 s (2 atoms, 1,372 k-points, light settings) to 9 s (4 atoms, 1,024 k-points, spin-polarised, light settings) on 4 vCPUs, summing to 65 s.", "PBEsol relaxation, 2 runs (2 atoms): 8 s (2,916 k-points, 5 steps) and 9 s (5,488 k-points, 4 steps) on 4 vCPUs.", "PBEsol single point with band energies (2 atoms, 1,024 k-points, bands at 190 k-points): 5 s on 4 vCPUs (Intel Xeon).", "Together these used 5.8 vCPU-minutes."]}}